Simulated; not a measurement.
{"formula": "Y5Ir4In", "space_group": "P4/mmm", "property": "orbital make-up of the electronic states", "method": {"name": "r²SCAN, with Löwdin's projections of the states", "program": "our DFT code", "known_error": "In our tests on 61 crystals, our DFT code and VASP agreed within 0.05 eV on a centre and 1 point on a share nine times in ten, but another choice of orbitals often changes a share by 10 to 60% of itself, and typically moves a centre by 0.1 eV, or by 0.3 for an early metal's d and 0.7 for a metal's p."}, "notes": ["Our DFT code projects the states on free atoms' orbitals, made orthogonal by Löwdin's method, and our own script averages over energy, so counts and shares are approximate.", "A shell's centre is the mean energy of the middle 80% of its filled states, over all its element's atoms, and its marks are the means around their 10% and 90% points. Its count includes its share of the bonds, so a formally empty shell has one too.", "Energies are from the Fermi level, and states are counted down to −12 eV, or −17 for Y 4d, In 5s and In 5p. A shell may have gaps between its marks, so its centre is a mean and needn't be a level. Weight in a distant band can pull a mark far out, and the centre too.", "Densities of states are of both spins, and are converged to about 5%, except beside narrow peaks and in dips. Those at the Fermi level are averaged over about 0.1 eV, so beside a steep edge they take in its tail.", "The rest of the states lies in shells that aren't named, such as most elements' outer s, or in no orbital, as between the atoms. Most metals' empty p shells aren't projected on, so their neighbours' counts and shares take in part of that weight.", "The d shell of Y is wide enough to take in part of the neighbours' states, so its weight in the filled states and at the Fermi level can be too high.", "These states are calculated without spin–orbit coupling, which would split In 5p and Ir 5d."], "structure": {"cell": {"a": 3.358, "c": 18.944}, "sites": [["Y", "1a", 0, 0, 0], ["Y", "2g", 0, 0, 0.1856], ["Y", "2g", 0, 0, 0.371], ["Ir", "2h", 0.5, 0.5, 0.0932], ["Ir", "2h", 0.5, 0.5, 0.2812], ["In", "1d", 0.5, 0.5, 0.5]], "relaxed_in": "r²SCAN", "starting_structure": "a calculated one from the Alexandria database"}, "values": {"filled_shells": {"Y 4d": {"electrons_per_atom": 2.1, "centre_eV": -2.79, "lower_mark_eV": -4.6, "upper_mark_eV": -0.8}, "Ir 5d": {"electrons_per_atom": 8.1, "centre_eV": -2.66, "lower_mark_eV": -3.8, "upper_mark_eV": -1.5}, "In 5s": {"electrons_per_atom": 1.2, "centre_eV": -5.49, "lower_mark_eV": -7.4, "upper_mark_eV": -2.5}, "In 5p": {"electrons_per_atom": 2.3, "centre_eV": -2.01, "lower_mark_eV": -5.6, "upper_mark_eV": -0.5}}, "states_at_the_fermi_level_per_eV_per_atom": 0.36, "mean_states_per_eV_per_atom_in_ranges_from_the_fermi_level": {"−1.5 to 0 eV": 0.46, "−0.3 to 0 eV": 0.27, "0 to 0.3 eV": 0.42, "0 to 1.5 eV": 0.61}, "shares_at_the_fermi_level_percent": {"Ir 5d": 45, "Y 4d": 30, "In 5p": 12, "In 5s": 1, "the rest": 12}, "states_at_the_fermi_level_per_eV_per_atom_of_its_element": {"Y 4d": 0.22, "Ir 5d": 0.41, "In 5s": 0.042, "In 5p": 0.43}}, "ground_state": {"method": "r²SCAN", "program": "our DFT code", "energy_above_hull_meV_per_atom": 23, "magnetic_order": "none"}, "notes_on_the_results": {"notes": ["Within 1.5 eV of the Fermi level the density of states, per eV and atom and averaged over about 0.1 eV, is highest (0.78) at the lower end of that range. Within 1.5 eV of the Fermi level it is lowest (0.26) at −0.15 eV."]}, "run_times": {"this_property": ["Our DFT code, r²SCAN single point with density of states (10 atoms, 363 k-points, 1,600-point k-mesh for the density of states): 34 s on 16 vCPUs (Intel Xeon)."]}}